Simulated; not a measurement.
{"formula": "PrAg2Si2", "space_group": "I4/mmm", "property": "optical response and colour of a metal", "method": {"name": "r²SCAN", "program": "our DFT code", "known_error": "In our tests on 21 metals, its reflectance near 633 nm missed the measured one by 4 percentage points in the median, but by 19 to 28 in copper, TiN and AuAl₂, and in an earlier test by 38 in VN."}, "notes": ["The spectrum is that of independent particles, without local fields or spin–orbit coupling. The free electrons' damping isn't calculated, but taken as 0.1 eV. The transitions between bands are smeared by 0.1 eV, and their lifetimes, which would smooth peaks and dips, are left out.", "A reflectance is a flat surface's at normal incidence, and the colour is that of its mirror reflection in daylight. They and ε are means over polarisations. The film is free-standing and has that mean ε, and the sunlight is AM1.5G. The sphere is far smaller than the wavelength, and a value for a range is a mean over photon energy.", "r²SCAN puts the filled d bands of Ag too high, so any transitions from them begin too low, in a true metal by some tenths of an eV. The 4f electrons of Pr are held in the core, so every transition from or to them is missing.", "The lowest plasmon is taken as the first energy at which ε₁ rises through zero with an ε₂ under 2, or under 5 if that zero is sharp. The strongest peak of energy loss can lie far higher. Over 8 eV ε₁ often grazes zero, so the plasmon can be many eV wide, and another zero could have counted. Its energy hasn't been tested against measurement.", "The remaining notes are on the crystal's structure and ground state.", "Pr is calculated as trivalent, with its 4f electrons held in the core, so their moment and levels are left out. Its PAW file is pslibrary's, regenerated with an added f projector that was set by agreement with VASP."], "structure": {"cell": {"a": 4.258, "c": 10.658}, "sites": [["Pr", "2a", 0, 0, 0], ["Ag", "4d", 0, 0.5, 0.25], ["Si", "4e", 0, 0, 0.3905]], "relaxed_in": "r²SCAN", "starting_structure": "a measured one from the Crystallography Open Database"}, "values": {"unscreened_plasma_energy_of_free_electrons_eV": 4.53, "least_unscreened_plasma_energy_over_polarisations_eV": 4.41, "polarisation_of_plasmon_and_onset": "none, as they are those of the mean ε", "lowest_plasmon_eV": 14.37, "interband_onset_eV": null, "reflectance_percent": {"450 nm": 46, "550 nm": 45, "633 nm": 47, "650 nm": 48}, "permittivity_at_633_nm": {"ε1": 1.5, "ε2": 15}, "interband_ε2": {"0.5 eV": 20, "0.75 eV": 28, "1 eV": 24, "1.25 eV": 22, "1.5 eV": 22, "2 eV": 14, "3 eV": 14, "5 eV": 9.6}, "colour_CIELAB": {"L*": 73, "a*": 2, "b*": -1, "C*": 2}, "sunlight_absorbed_by_an_opaque_piece_percent": 47, "daylight_through_a_10_nm_film_percent": 31, "width_of_hyperbolic_range_eV": 0.0, "absorption_of_a_small_sphere_in_water_um2_per_um3": {"400 to 700 nm": 16, "700 to 1350 nm": 6.6}, "mean_interband_ε2_from_800_to_2500_nm": 24}, "ground_state": {"method": "r²SCAN", "program": "our DFT code", "energy_above_hull_meV_per_atom": 0, "magnetic_order_without_4f_moments": "none"}, "notes_on_the_results": {"notes": ["The free electrons' plasma energy is 4.53 eV (4.6 across c and 4.4 along c). The mean ε₁ first rises through zero at 1.17 eV, but with an ε₂ of 23 that is too damped to count as a plasmon. The lowest zero that is sharp, or has little loss, is the plasmon at 14.37 eV.", "Up to 8 eV, the mean ε₂ of the transitions between bands has a local peak of 29 at 0.8 eV. It is already over 1 at 0.3 eV, the lowest energy that is looked at, so no onset is given. A clear window, in which it stays under 1 just above the plasmon, is looked for only where the plasmon lies under 5 eV.", "At 633 nm, by axis, ε is 2.6 + 14i across c and −0.91 + 16i along c. Depending on the polarisation, it reflects 45% across c and 51% along c, a contrast of 6 points.", "The absorption of a small sphere of it in water has no strong, clear peak between 0.5 and 5 eV, but rises to 53 μm² per μm³ by 5 eV. The sphere's plasmon needs ε₁ near −3.5 and a small ε₂.", "From 1.72 eV to 2.15 eV, ε₁ is negative for one polarisation and positive for another, and that is the widest of several such stretches. But to count as hyperbolic it has to be larger in size than ε₂ in both, and no such range is 0.05 eV wide. Within that stretch it comes nearest at 1.86 eV, where ε is 1.7 + 14i across c and −1.9 + 17i along c."]}, "run_times": {"this_property": ["Our DFT code, r²SCAN single point with independent-particle optics (5 atoms, 600 k-points, 34 empty bands): 2.4 min on 4 vCPUs (AMD EPYC)."]}}